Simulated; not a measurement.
{"formula": "Hf3Au2Al4", "space_group": "C2/m", "property": "orbital make-up of the electronic states", "method": {"name": "r²SCAN, with Löwdin's projections of the states", "program": "our DFT code", "known_error": "In our tests on 61 crystals, our DFT code and VASP agreed within 0.05 eV on a centre and 1 point on a share nine times in ten, but another choice of orbitals often changes a share by 10 to 60% of itself, and typically moves a centre by 0.1 eV, or by 0.3 for an early metal's d and 0.7 for a metal's p."}, "notes": ["Our DFT code projects the states on free atoms' orbitals, made orthogonal by Löwdin's method, and our own script averages over energy, so counts and shares are approximate.", "A shell's centre is the mean energy of the middle 80% of its filled states, over all its element's atoms, and its marks are the means around their 10% and 90% points. Its count includes its share of the bonds, so a formally empty shell has one too.", "Energies are from the Fermi level, and states are counted down to −12 eV, or −17 for Hf 5d and Al 3p. A shell may have gaps between its marks, so its centre is a mean and needn't be a level. Weight in a distant band can pull a mark far out, and the centre too.", "Densities of states are of both spins, and are converged to about 5%, except beside narrow peaks and in dips. Those at the Fermi level are averaged over about 0.1 eV, so beside a steep edge they take in its tail.", "The rest of the states lies in shells that aren't named, such as most elements' outer s, or in no orbital, as between the atoms. Most metals' empty p shells aren't projected on, so their neighbours' counts and shares take in part of that weight.", "These states are calculated without spin–orbit coupling, which would split Au 5d and Hf 5d."], "values": {"filled_shells": {"Hf 5d": {"electrons_per_atom": 3.2, "centre_eV": -2.38, "lower_mark_eV": -6.5, "upper_mark_eV": -0.4}, "Au 5d": {"electrons_per_atom": 9.5, "centre_eV": -5.79, "lower_mark_eV": -6.8, "upper_mark_eV": -4.1}, "Al 3p": {"electrons_per_atom": 2.4, "centre_eV": -3.49, "lower_mark_eV": -7.3, "upper_mark_eV": -0.9}}, "states_at_the_fermi_level_per_eV_per_atom": 0.4, "mean_states_per_eV_per_atom_in_ranges_from_the_fermi_level": {"−1.5 to 0 eV": 0.53, "−0.3 to 0 eV": 0.42, "0 to 0.3 eV": 0.39, "0 to 1.5 eV": 0.46}, "shares_at_the_fermi_level_percent": {"Hf 5d": 68, "Al 3p": 18, "Au 5d": 6, "the rest": 8}, "states_at_the_fermi_level_per_eV_per_atom_of_its_element": {"Hf 5d": 0.82, "Au 5d": 0.12, "Al 3p": 0.16}}, "structure": {"cell": {"a": 9.888, "b": 4.431, "c": 8.32, "beta": 118.64}, "sites": [["Hf", "2a", 0, 0, 0], ["Hf", "4i", 0.3434, 0, 0.3229], ["Au", "4i", 0.3757, 0, 0.7127], ["Al", "4i", 0.0702, 0, 0.4012], ["Al", "4i", 0.2758, 0, 0.9414]], "relaxed_in": "r²SCAN", "starting_structure": "a calculated one from the Alexandria database"}, "ground_state": {"method": "r²SCAN", "program": "our DFT code", "energy_above_hull_meV_per_atom": 55, "magnetic_order": "none"}, "notes_on_the_results": {"notes": ["Within 1.5 eV of the Fermi level the density of states, per eV and atom and averaged over about 0.1 eV, is highest (0.83) at +1.40 eV. Within 1.5 eV of the Fermi level it is lowest (0.24) at +0.60 eV."]}, "run_times": {"this_property": ["Our DFT code, r²SCAN single point with density of states (9 atoms, 9×9×9 k-mesh, 17×17×17 k-mesh for the density of states): 72 s on 16 vCPUs (AMD EPYC)."]}}